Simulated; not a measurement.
{"formula": "BaCaGe", "space_group": "P4/nmm", "property": "refractive index and optical absorption", "method": {"name": "r²SCAN by independent particles, moved to HSE06's gap, without excitons, local fields, phonons or spin–orbit coupling", "program": "dft", "known_error": "In our tests on 54 crystals with direct gaps over 1.2 eV, it missed the refractive index measured below the gap by 3% on average, while Abbe numbers were about a quarter too high, and absorption near the edge was often only half the measured."}, "caution": "Some of these results are doubtful; see the notes after them.", "structure": {"origin_choice": 2, "cell": {"a": 5.08, "c": 7.917}, "sites": [["Ba", "2c", 0.25, 0.25, 0.3637], ["Ca", "2a", 0.75, 0.25, 0], ["Ge", "2c", 0.25, 0.25, 0.7824]], "relaxed_in": "r²SCAN", "starting_structure": "a calculated one from the Alexandria database"}, "values": {"refractive_index_at_long_wavelengths": 3.76, "electronic_permittivity": 14.1, "refractive_index_at_589_nm": 4.62, "refractive_index_at_589_nm_by_polarisation": {"across c": 4.26, "along c": 5.34}, "birefringence_at_long_wavelengths": 0.027, "birefringence_at_589_nm": 1.084, "abbe_number": null, "onset_of_direct_absorption_at_1_per_μm_eV": 0.47, "onset_above_band_gap_eV": 0.01, "onset_of_direct_absorption_at_10_per_μm_eV": 1.59, "direct_absorption_at_589_nm_per_μm": 37, "efficiency_of_an_ideal_solar_cell_0.5_μm_thick_by_direct_absorption_percent": 12.4}, "ground_state": {"method": "r²SCAN", "program": "dft", "energy_above_hull_meV_per_atom": 0, "magnetic_order": "none"}, "notes_on_the_results": {"notes": ["Every transition is moved up by 0.22 eV, which makes the least direct gap 0.46 eV, as in HSE06. That is also its band gap.", "The transition across r²SCAN's least direct gap, at Γ, is allowed: its Kane energy 2|p|²/m is 1.68 eV, as a mean over polarisations (2.5 across c and 0.00 along c). That is summed over the 2 transitions within about 0.03 eV of the lowest.", "Some polarisation reaches 1 per μm at 0.46 eV, and at 1.31 eV all of them do, a spread of 0.85 eV. By axis, it is first reached at 0.46 eV across c and 1.31 eV along c.", "Up to 7 eV, the mean ε₂, smoothed, has peaks of 4.1 at 0.7 eV, 20 at 2.5 eV and 14 at 3.5 eV.", "Light of 589 nm lies above the direct gap, so the index there is the real part of a complex one, which we haven't tested and which can change fast with the wavelength. The mean index doesn't rise from 656 nm to 486, where it is 4.58 and 3.76, so it has no Abbe number.", "Sunlight (AM1.5G) offers 66.8 mA/cm² above the band gap of 0.46 eV, of which a film 500 nm thick on a mirror, with no reflection at its front, absorbs 65.9. With only the radiative loss of a perfect absorber with that gap, a film's efficiency would be 12.4%.", "Spin–orbit coupling, which is left out, narrows the least direct gap by 0.07 eV, and may move the onsets by as much.", "The onsets share the error of HSE06's gap. In our tests on 27 semiconductors to which it gave under 1 eV, HSE06 missed the measured gap by 0.2 eV on average.", "The remaining notes are on the crystal's structure and ground state.", "In r²SCAN, a gap as narrow as this crystal's is often half the real one, or less."]}, "run_times": {"this_property": ["HSE06 single point with band energies, 2 runs (6 atoms, 72 k-points): 20 s (bands at 1 k-point) and 23 s (bands at 3 k-points) on 16 vCPUs (AMD EPYC).", "r²SCAN single point with independent-particle optics, 2 runs (6 atoms, 150 k-points): 11 s (1 k-point for the optics, 29 empty bands) and 5.3 min (56 empty bands) on 4 vCPUs (AMD EPYC).", "Together these used 34 vCPU-minutes."]}}